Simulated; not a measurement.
{"material": "amorphous Ge₃₅Si₈S₅₇", "family": "chalcogenide glasses", "design": {"Ge": 35, "As": 0, "Sb": 0, "Si": 8, "Ga": 0, "chalcogens": {"S": 100}}, "nominal_atomic_percent": {"Ge": 35, "Si": 8, "S": 57.0}, "method": "A learned potential (a NEP fitted to r²SCAN-D3) cooled 16 melts of about 400 atoms from 1400 K at 0.5 K/ps in LAMMPS. The melts were cooled under 0.1 GPa, which was then released. The densities and neighbours are the potential's, at 300 K, over the 16 that stayed amorphous. The mean coordination counts an atom's neighbours, which lie within 1.18 times the sum of the covalent radii. The neighbours are counted in the same way. The rest are means over small cells, which the potential quenched faster. r²SCAN-D3 in the DFT code relaxed the atoms without spin, in a cell whose volume the potential had set, and HSE06 was run on the result. A gap lies between a cell's highest filled and lowest empty levels at Γ. The gap without tail states leaves about four orbitals per hundred atoms out of each band. The formation energy is from the elements' crystals, with no correction. The quench is many orders of magnitude faster than any real melt's, and the glass has no hydrogen or pores, so a deposited film may be denser or lighter. This composition may crystallise or unmix when it is really melted. In tests r²SCAN-D3 lowered the potential's resting cells by 20 to 75 meV/atom, so the potential's structures are approximate.", "check_against_measurements": {"summary": "This method's density was compared with 44 bulk chalcogenide glasses. It was 5% low on average and 12% low at worst, and a change between any two was off by 4.4% (root mean square). Between like glasses of one series it did no better than keeping the volume of an atom constant. The error follows the composition, for a reason that is unchecked. Ge–As–Se glasses with at most 25% Ge and at least 60% Se were 6 to 10% too light and GeS₂ 12%, while selenides with 33 to 40% Ge were within 2%, glasses with Ga within about 3%, and tellurides 0 to 5% too light. The number density is the same quantity over the known mean mass, so it has the same errors. No deposited film was compared, and nor was any gap, formation energy or coordination number.", "properties": {"density": {"bar": "met", "least_change_taken_as_resolved": "13%"}, "number density": {"bar": "met", "least_change_taken_as_resolved": "13%"}}}, "density_g_per_cm3": {"mean": 2.975, "standard_error": 0.01}, "atoms_per_nm3": {"mean": 39.0, "standard_error": 0.136}, "mean_coordination": {"mean": 2.794, "standard_error": 0.006}, "formation_energy_ev_per_atom": {"mean": -0.319, "standard_error": 0.003}, "r2scan_gap_ev": {"mean": 1.248, "standard_error": 0.127}, "r2scan_gap_without_tail_states_ev": {"mean": 2.092, "standard_error": 0.035}, "hse06_gap_ev": {"mean": 1.683, "standard_error": 0.13}, "hse06_gap_without_tail_states_ev": {"mean": 2.599, "standard_error": 0.037}, "each_glass_density_g_per_cm3": [3.004, 3.004, 3.024, 2.93, 2.923, 2.895, 3.021, 2.977, 2.939, 3.0, 2.983, 2.958, 2.98, 2.977, 3.047, 2.942], "neighbours": {"Ge": {"Ge": {"number": 0.85, "distance_angstrom": 2.559}, "Si": {"number": 0.001, "distance_angstrom": 2.714}, "S": {"number": 2.65, "distance_angstrom": 2.333}}, "Si": {"Ge": {"number": 0.004, "distance_angstrom": 2.714}, "Si": {"number": 0.016, "distance_angstrom": 2.589}, "S": {"number": 4.0, "distance_angstrom": 2.131}}, "S": {"Ge": {"number": 1.627, "distance_angstrom": 2.333}, "Si": {"number": 0.561, "distance_angstrom": 2.131}}}, "small_cells": {"asked": 6, "relaxed": 6, "with_hse06": 6, "whose_relaxation_ended_early": 0, "with_crystalline_order": 0}, "run_times": ["a learned potential's quench at 0.5 K/ps in LAMMPS, 4 melts to a run, 4 runs (400 atoms): 4,792 to 6,111 s each on 4 vCPUs (Intel Xeon).", "a learned potential's quench of 6 small cells in LAMMPS (79 atoms): 277 s on 4 vCPUs (AMD EPYC).", "r²SCAN-D3 relaxation, 6 runs (79 to 81 atoms): 75 to 143 s each on 16 vCPUs (AMD EPYC, Intel Xeon).", "r²SCAN-D3 single point, 6 runs (79 to 81 atoms): 8 to 13 s each on 16 vCPUs (AMD EPYC, Intel Xeon).", "HSE06 single point, 6 runs (79 to 81 atoms): 15 to 44 s each on 16 vCPUs (AMD EPYC, Intel Xeon)."]}